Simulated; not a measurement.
{"formula": "CaBiNiO5", "space_group": "P2_1/c", "property": "orbital make-up of the electronic states", "method": {"name": "r²SCAN+U (U = 2.4 eV on Ni), with Löwdin's projections of the states", "program": "our DFT code", "known_error": "In our tests on eleven compounds of Cr to Ni, VASP's U, which acts on other orbitals than our DFT code's, gave the d states 1 to 9 points more of the valence edge, in one made the lowest empty state another band's, and moved the d states' centre up by up to 0.4 eV and the anion's p down by up to 0.6 in the five where those were compared, while another choice of orbitals often changes a share by 10 to 60% of itself."}, "notes": ["Our DFT code projects the states on free atoms' orbitals, made orthogonal by Löwdin's method, and our own script averages over energy, so counts and shares are approximate.", "A shell's centre is the mean energy of the middle 80% of its filled states, over all its element's atoms, and its marks are the means around their 10% and 90% points. Its count includes its share of the bonds, so a formally empty shell has one too.", "What a shell has below the lowest energy that is counted, as in the 2s bands of N, O and F, is left out, so its count can be short.", "Energies are from the valence-band top, and states are counted down to −12 eV, or −17 for Bi 6s. A shell may have gaps between its marks, so its centre is a mean and needn't be a level. Weight in a distant band can pull a mark far out, and the centre too.", "The U lowers the filled states of the shell that it acts on and raises the empty ones, so these figures depend on its size.", "The shares of the highest filled and the lowest empty state are means over any states that are degenerate with them. Those within 0.3 eV can differ, since a flatter band nearby can outweigh that state.", "The rest of the states lies in shells that aren't named, such as most elements' outer s, or in no orbital, as between the atoms. Most metals' empty p shells aren't projected on, so their neighbours' counts and shares take in part of that weight.", "The empty d shell of Ca is projected on for the shares, and not for the counts.", "The d shell of Ca is wide enough to take in part of the neighbours' states, so its weight in the filled states can be too high.", "These states are calculated without spin–orbit coupling, which would split Bi 6p.", "The remaining notes are on the crystal's structure and ground state.", "In our tests on oxides, the gap in r²SCAN with a U missed measured ones by 0.5 eV on average, and was about as often too wide as too narrow.", "r²SCAN+U can choose the wrong magnetic order, or give one to a crystal that really has none."], "caution": "The crystal's structure or ground state is in some doubt; see the notes after the results.", "structure": {"cell": {"a": 5.838, "b": 10.392, "c": 8.296, "beta": 106.45}, "sites": [["Ca", "4e", 0.0258, 0.1005, 0.1802], ["Bi", "4e", 0.4948, 0.1012, 0.8452], ["Ni", "4e", 0.4038, 0.6161, 0.0673], ["O", "4e", 0.2286, 0.7228, 0.5236], ["O", "4e", 0.2424, 0.5243, 0.1885], ["O", "4e", 0.2821, 0.0448, 0.0116], ["O", "4e", 0.3494, 0.5466, 0.851], ["O", "4e", 0.3351, 0.2192, 0.3185]], "relaxed_in": "r²SCAN+U (U = 2.4 eV on Ni)", "starting_structure": "a calculated one from the Materials Project"}, "values": {"filled_shells": {"Bi 6s": {"electrons_per_atom": 1.0, "centre_eV": -9.0, "lower_mark_eV": -9.4, "upper_mark_eV": -7.1}, "Bi 6p": {"electrons_per_atom": 1.1, "centre_eV": -4.07, "lower_mark_eV": -5.5, "upper_mark_eV": -2.4}, "Ni 3d": {"electrons_per_atom": 7.9, "centre_eV": -4.24, "lower_mark_eV": -6.3, "upper_mark_eV": -1.4}, "O 2p": {"electrons_per_atom": 5.0, "centre_eV": -2.3, "lower_mark_eV": -5.0, "upper_mark_eV": -0.7}}, "shares_within_0.3_eV_of_the_valence_band_top_percent": {"O 2p": 79, "Ni 3d": 16, "Ca 3d": 1, "Bi 6p": 1, "the rest": 2}, "shares_within_0.3_eV_of_the_conduction_band_bottom_percent": {"Ni 3d": 55, "O 2p": 35, "Bi 6s": 4, "Ca 3d": 1, "Bi 6p": 1, "the rest": 4}, "shares_of_the_highest_filled_state_percent": {"O 2p": 80, "Ni 3d": 17, "Ca 3d": 1, "the rest": 2}, "shares_of_the_lowest_empty_state_percent": {"Ni 3d": 51, "O 2p": 34, "Bi 6s": 6, "Ca 3d": 1, "Bi 6p": 1, "the rest": 9}}, "ground_state": {"method": "r²SCAN+U", "program": "our DFT code", "energy_above_hull_meV_per_atom": 156, "magnetic_order": "antiferromagnetic"}, "notes_on_the_results": {"notes": ["The remaining notes are on the crystal's structure and ground state.", "The electrons with a U may settle in several states, and this is the lowest that a search found in this cell."]}, "run_times": {"this_property": ["Our DFT code, r²SCAN+U single point with density of states, 2 runs (32 atoms, 60 k-points, 420-point k-mesh for the density of states, spin-polarised): 5.2 to 5.8 min each on 16 vCPUs (AMD EPYC).", "Of these, the runs added for the analysis of the shells (methods run: r²SCAN+U) used 93 vCPU-minutes.", "Of these, the runs added for the analysis of the band edges (methods run: r²SCAN+U) used 83 vCPU-minutes.", "A calculation may also rest on runs that weren't added for it."]}}